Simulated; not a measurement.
{"formula": "Sc3N2", "space_group": "P-3m1", "property": "shifts of the vibrations at Γ with pressure", "method": {"name": "harmonic modes at Γ, from force constants by perturbation theory in r²SCAN, in cells with 2% less and more volume, with the shape and atoms relaxed", "program": "The DFT code, with our own scripts for the modes and their slopes", "known_error": "In our only test on a metal, Sb, the slope was nearly twice the measured one, while in 14 insulators without moments, half of 62 measured slopes, all under 10 cm⁻¹ per GPa, were met within 0.4."}, "notes": ["A Grüneisen parameter is −d ln ν/d ln V, and a slope is that times the frequency over the bulk modulus, both at zero pressure and 0 K.", "In our tests, two codes' Grüneisen parameters differed by up to 0.15 for lines above 170 cm⁻¹, and mostly by up to 0.4 for those from 90 to 150, and none under 90 was compared. For a line near 90 cm⁻¹ that pressure softens fast, they were −5.9 and −4.4.", "In our tests on 20 non-magnetic metals in r²SCAN, 1.5 times the k-points along each axis changed the highest line's Grüneisen parameter by 3% or less in 18, and by 10 and 14% in the other two.", "The k-points can move a metal's low modes far: in our tests a denser mesh raised one by half in one metal, and made a large imaginary one real in another."], "caution": "Some of these results are doubtful; see the notes after them.", "structure": {"cell": {"a": 3.211, "c": 7.921}, "sites": [["Sc", "1a", 0, 0, 0], ["Sc", "2d", "1/3", "2/3", 0.3133], ["N", "2d", "1/3", "2/3", 0.8304]], "relaxed_in": "r²SCAN", "starting_structure": "a calculated one from the Alexandria database"}, "values": {"highest_mode_slope_cm-1_per_GPa": 4.1, "highest_mode_gruneisen_parameter": 0.98, "least_gruneisen_parameter_of_modes_from_50_cm-1": 0.72, "modes": [{"frequency_cm-1": 152, "symmetry": "Eg", "allowed_in": "Raman", "gruneisen_parameter": 1.4, "slope_cm-1_per_GPa": 1.6, "kinetic_energy_and_motion": "Sc 90%"}, {"frequency_cm-1": 231, "symmetry": "Eu", "allowed_in": "infrared", "gruneisen_parameter": 1.2, "slope_cm-1_per_GPa": 2.1, "kinetic_energy_and_motion": "Sc 99%"}, {"frequency_cm-1": 271, "symmetry": "A1g", "allowed_in": "Raman", "gruneisen_parameter": 1.42, "slope_cm-1_per_GPa": 3.0, "kinetic_energy_and_motion": "Sc 91%"}, {"frequency_cm-1": 349, "symmetry": "A2u", "allowed_in": "infrared", "gruneisen_parameter": 1.59, "slope_cm-1_per_GPa": 4.3, "kinetic_energy_and_motion": "Sc 68%, N 32%; stretches Sc–N"}, {"frequency_cm-1": 404, "symmetry": "A2u", "allowed_in": "infrared", "gruneisen_parameter": 0.72, "slope_cm-1_per_GPa": 2.3, "kinetic_energy_and_motion": "N 51%, Sc 49%"}, {"frequency_cm-1": 474, "symmetry": "Eu", "allowed_in": "infrared", "gruneisen_parameter": 1.26, "slope_cm-1_per_GPa": 4.6, "kinetic_energy_and_motion": "N 82%, Sc 18%; stretches Sc–N"}, {"frequency_cm-1": 477, "symmetry": "Eg", "allowed_in": "Raman", "gruneisen_parameter": 1.2, "slope_cm-1_per_GPa": 4.5, "kinetic_energy_and_motion": "N 90%; stretches Sc–N"}, {"frequency_cm-1": 541, "symmetry": "A1g", "allowed_in": "Raman", "gruneisen_parameter": 0.98, "slope_cm-1_per_GPa": 4.1, "kinetic_energy_and_motion": "N 91%; stretches Sc–N"}], "bulk_modulus_GPa": 128, "percent_change_of_axes_for_1_percent_of_volume": {"a": 0.29, "c": 0.43}}, "ground_state": {"method": "r²SCAN", "program": "dft", "energy_above_hull_meV_per_atom": 13, "magnetic_order": "none"}, "notes_on_the_results": {"notes": ["If it's really a metal, free electrons largely hide the infrared lines.", "A separate calculation of its harmonic spectrum, by frozen waves, found no imaginary mode at its own wavevectors."]}, "run_times": {"this_property": ["r²SCAN relaxation in a fixed cell, 4 runs (5 atoms, 1,125 k-points): from 4 s (1 step) to 10 s (4 steps) on 16 vCPUs, summing to 26 s.", "r²SCAN relaxation in a fixed cell (5 atoms, 1,125 k-points, 2 steps): 16 s on 4 vCPUs (Intel Xeon).", "r²SCAN DFPT Γ-point phonons with their ground state, 3 runs (5 atoms, 1,125 k-points): 45 to 99 s each on 16 vCPUs, summing to 3.6 min.", "Together these used 66 vCPU-minutes."]}}